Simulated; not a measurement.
{"formula": "K2TlAlF6", "space_group": "R-3", "property": "Bader charges", "method": {"name": "r²SCAN, with Bader's analysis of the density", "program": "our DFT code", "known_error": "In our tests on over 100 crystals, our DFT code's and VASP's mean charges of an element differed by 0.01 e in the median, and by about 0.3 e at most, in perchlorates, where our DFT code's match a calculation with all the electrons."}, "notes": ["A Bader charge is not an oxidation state: in a salt it's usually smaller, and in an alloy it also counts how the atoms share the space.", "Our own script averages the atoms' charges, and gives any maximum of the density on a bond between two like atoms of a non-metal or metalloid to those atoms.", "The values leave out spin–orbit coupling.", "The remaining notes are on the crystal's structure and ground state.", "Without spin–orbit coupling, the gap in r²SCAN of a halide of Tl or Pb is typically about 10% too narrow.", "With spin–orbit coupling a gap in r²SCAN is usually too narrow, so it needn't be nearer the real one than the gap without."], "values": {"mean_charges_e": {"K": 0.9, "Tl": 0.88, "Al": 2.63, "F": -0.89}, "mean_basin_volumes_Å3": {"K": 19.9, "Tl": 28.7, "Al": 3.0, "F": 15.5}}, "structure": {"cell": {"a": 6.302, "c": 14.362}, "sites": [["K", "6c", 0, 0, 0.2615], ["Tl", "3a", 0, 0, 0], ["Al", "3b", 0, 0, 0.5], ["F", "18f", 0.0345, 0.2508, 0.5733]], "relaxed_in": "r²SCAN", "starting_structure": "a calculated one from the Alexandria database"}, "ground_state": {"method": "r²SCAN", "program": "our DFT code", "energy_above_hull_meV_per_atom": 29, "magnetic_order": "none"}, "run_times": {"this_property": ["Our DFT code, r²SCAN single point with Bader charges (10 atoms, 6×6×6 k-mesh): 12 s on 4 vCPUs (Intel Xeon)."]}}